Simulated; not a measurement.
{"title": "HF replacing NH₂ on (*N)₂(*NH)Ti(NH₂), on β-Si₃N₄(0001) with 6.0 NH₂ and 6.0 NH per nm²", "sort": "exchange of an end group", "process": "chemical etching, by neutral molecules or atoms in a vacuum, with no ions, light or solvent", "equation": "(*N)₂(*NH)Ti(NH₂) + HF(g) → (*N)₂(*NH)TiF + NH₃(g)", "notation": "A star marks an atom that is bound to the rest of the solid, a dot a dangling bond, and (g) one molecule or atom in the gas.", "surface": "β-Si₃N₄(0001) with 6.0 NH₂ and 6.0 NH per nm². Ti took the place of the reacting Si atom.", "molecules": ["HF, hydrogen fluoride"], "series": [{"series": "A molecule breaks one of a surface atom's bonds (the proton's relay: none; the surface: β-Si₃N₄(0001) with 6.0 NH₂ and 6.0 NH per nm²; the site: 1; the bond: to NH₂; the atom's end groups: (NH₂); the atom's bonds to the solid: 3; the reacting element: Ti)", "what_changes": "the etchant", "here": "HF"}, {"series": "A molecule breaks one of a surface atom's bonds (the etchant: HF; the surface: β-Si₃N₄(0001) with 6.0 NH₂ and 6.0 NH per nm²; the site: 1; the bond: to NH₂; the atom's end groups: (NH₂); the atom's bonds to the solid: 3; the reacting element: Ti)", "what_changes": "the proton's relay", "here": "none"}, {"series": "A molecule breaks one of a surface atom's bonds (the etchant: HF; the proton's relay: none; the surface: β-Si₃N₄(0001) with 6.0 NH₂ and 6.0 NH per nm²; the site: 1; the bond: to NH₂; the atom's end groups: (NH₂); the atom's bonds to the solid: 3)", "what_changes": "the reacting element", "here": "Ti"}], "method": {"slab": "The slab was cut from the bulk crystal, with five atomic planes. Its lowest layers are held at the bulk's places, and their cut bonds are capped with H. Its top was annealed with the learned potential PET-MAD-S 1.6, and r²SCAN+rVV10 then chose among several forms. For this record DFT relaxed all but the 60 held atoms of the slab's 159 (TiSi₄₄N₆₉H₄₅), in a periodic cell of 13.16 by 13.16 Å at 120° (1.50 nm²) that is 25 Å high. The cell's sides and the held atoms' places were set beforehand, with our DFT code, another plane-wave PAW code.", "dft": "Plane-wave PAW DFT in VASP 6.6.1, with a cutoff of 500 eV, the Γ point alone, Gaussian smearing of 0.01 eV and a dipole correction. Each gas is one molecule in a box, at the same cutoff. The PAW datasets are VASP's F_GW_new, H_GW, N_GW_new, Si and Ti_sv_GW, whose projectors are applied in real space on slabs. Structures were converged on r²SCAN+rVV10's own forces, to 0.03 eV/Å unless a doubt says otherwise, by our optimiser, in which a learned potential only chooses the next point. Each energy is then a single point from a fresh start, with its total moment held at a whole number. Where a closed shell on a slab had orbitals that polarise easily, or a narrow gap, a start with opposed moments was tried too, and a triplet if that won, if the gap was narrow or, in r²SCAN+rVV10, if one atom had filled and empty levels close together. A molecule with a small gap was tried at other total moments. Other methods began from r²SCAN+rVV10's moments, and on a slab kept an open shell's total. The lowest state is given, and that search can miss a lower one. The values in HSE06-D3(BJ), rev-vdW-DF2 and RPBE are such single points on r²SCAN+rVV10's structures, and not those methods' own minima or saddles. RPBE has no dispersion term, so can put a state that dispersion binds, as it does a large adsorbed molecule, far too high. Short launches in RPBE start each run, seed its spins, and print the charges of r²SCAN+rVV10's orbitals, which they then hold still. Their energies and forces, of which VASP can warn, aren't used. HSE06's exact exchange is on VASP's coarser grid (PRECFOCK = Fast), which by an estimate puts about 1% of such cases off by 0.02 to 0.05 eV, or over 10% of a small value.", "search": "Paths were searched with the potential PET-MAD (PET-MAD-S 1.6, learned from r²SCAN without spin), with D3(BJ) added. From 1 choice of reacting atoms it relaxed 152 poses with the bonds half made, tried to climb from 2 of them to saddles, and drove the bonds from 16 other starts, and found 16 paths, repeats included. 5 of the lowest paths were then tried in DFT. The record gives one that runs downhill from the gas if there is one, and otherwise the lowest, preferring those without side reactions. Each saddle has a negative curvature in DFT, and was followed down on both sides. A lower path, or another reaction altogether, may exist. Any barrier between the gas and the path's start wasn't searched for in DFT. Beside those counts, a second search from 21 new starts, with another learned potential, offered DFT two further paths. The path that is given came from it. The lowest product was also sought by a second search, from new starts. Adsorbed forms were then sought again, by 226 relaxations on PET-MAD, this time also keeping those in which a proton passes to a base. Some began on the nearby NH₂ groups, which was only tried for hydrogen halides. DFT relaxed 6 of the new forms, which gave the adsorbed complex.", "clusters": "A value “on a cluster” is the slab's in HSE06-D3(BJ), plus the named method's less HSE06-D3(BJ)'s on H14FN5Si2Ti, which is cut from each structure around the reacting atoms, with H on its 9 cut bonds. A gas is its own cluster. Those runs are PySCF's, all-electron and scalar-relativistic (X2C), with density fitting and no counterpoise correction. The functionals are in x2c-TZVPPall with added diffuse functions, and the VV10 and rVV10 terms are evaluated on densities that were converged without them. CCSD(T) is on restricted Hartree–Fock orbitals in x2c-TZVPPall, with a frozen core, and without the empty natural orbitals that MP2 and HSE06 hardly fill. MP2 adds those orbitals and the step to x2c-QZVPPall with diffuse functions, without extrapolating. Whatever the cluster leaves out, such as most of a molecule's binding by dispersion, stays the hybrid's. As a test of the cut, the change from r²SCAN+rVV10 to HSE06-D3(BJ) in the reaction energy differs by 0.00 eV between cluster and slab, or 0% of that value. In six steps of deposition, ωB97M-V's values on a cluster lay a mean 0.07 eV (6%) from its values on the whole slab in our DFT code, mostly binding more, and 0.19 eV (25%) for one adsorption.", "zero_point_terms": "They are harmonic, from the vibrations of 10 atoms at and around the reacting bonds, with all the others held. DFT's are from central differences of 0.03 Å, which soften the turning of an X–H, so that a free H₂'s or HF's reads up to about 200i cm⁻¹. "}, "known_errors": ["Where 17 saddles from the same search were set against experiments, mostly for small molecules on silicon and metals, r²SCAN+rVV10's energy from the gas was off by 0.38 eV on average (70% of their mean size), and too low in 16. Against seven measured activation energies of eliminations from silanes, halodisilanes and germanes in the gas, r²SCAN+rVV10 with zero-point terms was off by 0.18 eV on average (8%), and missed our mark on the changes between like reactions (0.28 eV off, or about 100% of their mean size). On those molecules ωB97M-V (7%) and CCSD(T) (5%) met our marks. The highest step of one atom's removal didn't predict the measured activation energies of eight whole etches of Si and SiO₂, and missed our mark. Three of those, all by halogens or their atoms, had a stage for which no path to a stable product was found, and the other five were off by 0.8 eV on average (about 80%). These checks, and any counts of repeated searches, are from calculations in our DFT code, another code. The quickest 26 of 28 steps that were searched afresh in both codes had the same sort of outcome, though in one a search found only a part of the path. Their r²SCAN+rVV10 barriers and other energies differed by a mean 0.018 eV (under 2%), and by at most 0.05 eV but for two reaction energies (0.13 and 0.28 eV), whose searches probably found different products. The other 2 weren't compared.", "In a random 44 steps with a whole barrier, a harder search from another seed moved that by a mean 0.04 eV (3%), and lowered no highest saddle by over 0.05 eV, but in two it found only a barrier 0.3 or 0.5 eV (5 or 48%) higher. Of eight with a partial or stray path, it lowered one by 1.05 eV (75% of those barriers' mean). Of 11 with no barrier, it gave a saddle in one. ", "Energies are electronic ones, extrapolated to no smearing, with no zero-point, thermal or entropy terms and no spin–orbit coupling. They hold for this slab and coverage, and the slab's size wasn't varied for this case.", "A lower adsorbed form may still lie nearby. "], "doubts": ["The crystal's own narrow channels run straight through the slab, to its held back.", "Some of these results are doubtful; see the notes after them."], "reacting_bonds": {"mechanism_searched": "The reacting Ti atom gains F, and the N atom from which it parts gains H.", "site_and_mechanism": "directly", "bonds_to_form": ["Ti85–F160", "N133–H161"], "bonds_to_break": ["F160–H161", "Ti85–N133"]}, "outcome": "One saddle was found on the path. The step's largest rise is from the path's end to the products apart.", "values": [{"quantity": "barrier, for a later part of the step", "definition": "The energy of the saddle less that of the path's start.", "eV": {"r²SCAN+rVV10": 0.02, "CCSD(T) on a cluster": 0.05, "HSE06-D3(BJ)": 0.02, "rev-vdW-DF2": -0.01, "RPBE": -0.05, "ωB97M-V on a cluster": 0.04}}, {"quantity": "saddle's energy from the gas, for a later part of the step", "definition": "The energy of the saddle less that of the reactants apart. It's negative where the saddle lies below the gas's level.", "eV": {"r²SCAN+rVV10": -1.42, "CCSD(T) on a cluster": -1.23, "HSE06-D3(BJ)": -1.21, "rev-vdW-DF2": -1.29, "RPBE": -0.93, "ωB97M-V on a cluster": -1.26}}, {"quantity": "reverse barrier, for a part of the step", "definition": "The energy of the saddle less that of the path's end.", "eV": {"r²SCAN+rVV10": 0.2, "CCSD(T) on a cluster": 0.21, "HSE06-D3(BJ)": 0.29, "rev-vdW-DF2": 0.23, "RPBE": 0.33, "ωB97M-V on a cluster": 0.24}}, {"quantity": "largest rise", "definition": "Each method's own largest rise from one state to a later one, between the reactants and the products, among the states that it calculated. In r²SCAN+rVV10 it's from the path's end to the products apart.", "eV": {"r²SCAN+rVV10": 0.27, "CCSD(T) on a cluster": 0.22, "HSE06-D3(BJ)": 0.25, "rev-vdW-DF2": 0.22, "RPBE": 0.0, "ωB97M-V on a cluster": 0.21}}, {"quantity": "adsorption energy", "definition": "The energy of the adsorbed complex less that of the reactants apart. It's negative where the gas binds, and includes a proton's move to a base. Only places near the reacting sites were searched.", "eV": {"r²SCAN+rVV10": -1.17, "CCSD(T) on a cluster": -0.9, "HSE06-D3(BJ)": -1.01, "rev-vdW-DF2": -1.14, "RPBE": -0.72, "ωB97M-V on a cluster": -0.95}}, {"quantity": "reaction energy", "definition": "The energy of the products apart less that of the reactants apart. It's negative where the step releases energy. The surface after was relaxed from this path's end, and may not be in its lowest form.", "eV": {"r²SCAN+rVV10": -1.36, "CCSD(T) on a cluster": -1.22, "HSE06-D3(BJ)": -1.25, "rev-vdW-DF2": -1.3, "RPBE": -1.47, "ωB97M-V on a cluster": -1.29}}, {"quantity": "reaction energy before anything leaves", "definition": "The energy of the path's end less that of the reactants apart.", "eV": {"r²SCAN+rVV10": -1.63, "CCSD(T) on a cluster": -1.44, "HSE06-D3(BJ)": -1.5, "rev-vdW-DF2": -1.52, "RPBE": -1.26, "ωB97M-V on a cluster": -1.5}}, {"quantity": "desorption energy of what leaves", "definition": "The energy of the products apart less that of the path's end. It includes the surface's relaxation afterwards, and no barrier to it was searched for.", "eV": {"r²SCAN+rVV10": 0.27, "CCSD(T) on a cluster": 0.22, "HSE06-D3(BJ)": 0.25, "rev-vdW-DF2": 0.22, "RPBE": -0.21, "ωB97M-V on a cluster": 0.21}}], "notes": ["In the adsorbed complex a proton is already shared or has passed to a base, and no other bond has changed.", "A separate search over sites and conformers found no product of this equation alone that lies more than 0.05 eV below this path's.", "In the potential, 1 of the 16 paths that were found reached the product with no saddle.", "No rate is given, since the barrier or the vibrations that were calculated don't support one."], "states": {"about": "All of these are r²SCAN+rVV10's, unless a key names another method. An atom's number is its place in the cell, and a bonded neighbour is any atom within about 1.3 times the sum of the covalent radii, which at a saddle can be a mere contact. Energies count from the surface before the step, with any arriving gas far away. An imaginary wavenumber is from DFT's curvature along a direction that the optimiser's model gave, so its size is roughly a lower limit. Stiff vibrations are the harmonic ones above 1300 cm⁻¹, of the atoms around the reacting bonds alone. A slab's gap and edges are those of the whole thin slab at its k-points, surface states and underside included, so they aren't the material's own. Where a molecule has no bound empty level, its LUMO is a state of its box. The dipole is the whole cell's, and is positive where its positive end is on top. Bader's charges are from VASP's smooth valence density, in basins that critic2 found, and in tests lay up to 0.23 e from those of our DFT code (about 6% of Si's, and 10% of H's). ", "in_order": [{"state": "the surface before the step", "is": "a minimum", "lengths_Å": {"Ti85–N133": 1.95}, "stiff_vibrations_per_cm": [1497, 3379, 3497, 3600], "bonded_neighbours_Å": {"Ti85": "N99 1.89, N94 1.90, N79 1.91, N133 1.95", "N133": "H139 1.01, H136 1.01, Ti85 1.95"}, "bader_charges_e": {"Ti85": 2.11, "N133": -1.41}, "gap_eV": {"r²SCAN+rVV10": 3.0, "HSE06-D3(BJ)": 4.12}, "band_edges_from_the_vacuum_eV": {"r²SCAN+rVV10": {"highest_filled": -4.27, "lowest_empty": -1.27}, "HSE06-D3(BJ)": {"highest_filled": -4.87, "lowest_empty": -0.75}}, "dipole_e_Å": 0.73}, {"state": "the arriving gas", "is": "a molecule of HF", "lengths_Å": {"F160–H161": 0.92}, "stiff_vibrations_per_cm": [4055], "bonded_neighbours_Å": {"F160": "H161 0.92", "H161": "F160 0.92"}, "bader_charges_e": {"F160": -0.77, "H161": 0.77}, "homo_lumo_gap_eV": {"r²SCAN+rVV10": 9.72, "HSE06-D3(BJ)": 10.73}}, {"state": "the adsorbed complex", "is": "a minimum off the path, the lowest that was found before the step's heavy atoms react, which may lie at another site", "energy_eV": -1.17, "lengths_Å": {"F160–H161": 1.47, "H161–N133": 1.09, "H161–Ti85": 2.69}, "stiff_vibrations_per_cm": [1337, 1593, 1669, 2354, 3297, 3447, 3533], "bonded_neighbours_Å": {"Ti85": "N79 1.86, N99 1.89, N94 1.89, N133 2.15, N100 2.61", "N133": "H139 1.02, H136 1.02, H161 1.09, Ti85 2.15", "F160": "none", "H161": "N133 1.09"}, "bader_charges_e": {"Ti85": 2.08, "N133": -1.41, "F160": -0.83, "H161": 0.59, "sum over the atoms from the gas": -0.24}, "gap_eV": {"r²SCAN+rVV10": 2.63, "HSE06-D3(BJ)": 3.76}, "dipole_e_Å": 0.43}, {"state": "the path's start", "is": "a minimum", "energy_eV": -1.44, "lengths_Å": {"Ti85–F160": 1.93, "N133–H161": 1.02, "F160–H161": 2.21, "Ti85–N133": 2.34}, "stiff_vibrations_per_cm": [1625, 1645, 3407, 3500, 3523, 3545], "bonded_neighbours_Å": {"Ti85": "N99 1.88, N94 1.90, N79 1.97, N133 2.34, F160 1.93", "N133": "H161 1.02, H139 1.02, H136 1.02, Ti85 2.34", "F160": "Ti85 1.93", "H161": "N133 1.02"}, "bader_charges_e": {"Ti85": 2.18, "N133": -1.29, "F160": -0.76, "H161": 0.46, "sum over the atoms from the gas": -0.3}, "gap_eV": {"r²SCAN+rVV10": 2.71, "HSE06-D3(BJ)": 3.87}, "dipole_e_Å": 0.59}, {"state": "the saddle", "is": "a saddle", "energy_eV": -1.42, "lengths_Å": {"Ti85–F160": 1.92, "N133–H161": 1.02, "F160–H161": 2.08, "Ti85–N133": 2.51}, "angles_deg": {"H161–F160–Ti85": 86, "N133–Ti85–F160": 67, "F160–H161–N133": 102, "Ti85–N133–H161": 91}, "stiff_vibrations_per_cm": [1616, 1648, 3395, 3491, 3512, 3538], "bonded_neighbours_Å": {"Ti85": "N99 1.87, N94 1.91, N79 1.96, N133 2.51, F160 1.92", "N133": "H161 1.02, H136 1.02, H139 1.02, Ti85 2.51", "F160": "Ti85 1.92", "H161": "N133 1.02"}, "bader_charges_e": {"Ti85": 2.16, "N133": -1.31, "F160": -0.76, "H161": 0.47}, "gap_eV": {"r²SCAN+rVV10": 2.64, "HSE06-D3(BJ)": 3.79}, "dipole_e_Å": 0.59}, {"state": "the path's end", "is": "a minimum", "energy_eV": -1.63, "lengths_Å": {"Ti85–F160": 1.84, "N133–H161": 1.02, "F160–H161": 1.93, "Ti85–N133": 3.68}, "stiff_vibrations_per_cm": [1644, 1680, 3354, 3391, 3506, 3561], "bonded_neighbours_Å": {"Ti85": "F160 1.84, N99 1.86, N94 1.90, N79 1.91", "N133": "H136 1.01, H161 1.02, H139 1.02", "F160": "Ti85 1.84", "H161": "N133 1.02"}, "bader_charges_e": {"Ti85": 2.15, "N133": -1.3, "F160": -0.73, "H161": 0.48}, "gap_eV": {"r²SCAN+rVV10": 2.81, "HSE06-D3(BJ)": 3.96}, "dipole_e_Å": 0.64}, {"state": "the surface after the step", "is": "a minimum", "lengths_Å": {"Ti85–F160": 1.82}, "stiff_vibrations_per_cm": [3337], "bonded_neighbours_Å": {"Ti85": "F160 1.82, N99 1.89, N79 1.89, N94 1.90", "F160": "Ti85 1.82"}, "bader_charges_e": {"Ti85": 2.15, "F160": -0.72}, "gap_eV": {"r²SCAN+rVV10": 2.92, "HSE06-D3(BJ)": 4.07}, "band_edges_from_the_vacuum_eV": {"r²SCAN+rVV10": {"highest_filled": -4.51, "lowest_empty": -1.59}, "HSE06-D3(BJ)": {"highest_filled": -5.12, "lowest_empty": -1.05}}, "dipole_e_Å": 0.53}, {"state": "the leaving gas", "is": "a molecule of NH₃", "lengths_Å": {"N133–H161": 1.01}, "stiff_vibrations_per_cm": [1663, 1665, 3449, 3570, 3574], "bonded_neighbours_Å": {"N133": "H161 1.01, H139 1.01, H136 1.01", "H161": "N133 1.01"}, "bader_charges_e": {"N133": -1.24, "H161": 0.42}, "homo_lumo_gap_eV": {"r²SCAN+rVV10": 6.21, "HSE06-D3(BJ)": 6.76}}]}, "structures": {"about": "Positions in Å of the reacting groups and the atoms that hold them, with the vacuum along +z. The minima and saddles are r²SCAN+rVV10's. The slab is periodic in its plane, so two bonded atoms may be printed a cell apart.", "the path's start": "N79 1.97 1.35 11.54; Ti85 1.61 2.01 13.36; N94 2.22 3.81 13.25; N99 -0.17 2.42 12.90; N133 3.14 1.02 14.83; H136 3.46 1.77 15.44; H139 3.96 0.49 14.54; F160 0.81 1.78 15.11; H161 2.53 0.43 15.38", "the saddle": "N79 1.96 1.35 11.54; Ti85 1.58 1.98 13.35; N94 2.21 3.78 13.27; N99 -0.18 2.42 12.90; N133 3.21 0.98 14.97; H136 3.44 1.71 15.64; H139 4.03 0.39 14.86; F160 0.81 1.63 15.08; H161 2.47 0.43 15.41", "the path's end": "N79 1.97 1.33 11.48; Ti85 1.61 2.04 13.22; N94 2.20 3.85 13.25; N99 -0.18 2.42 12.94; N133 4.10 0.51 15.46; H136 4.66 0.70 16.28; H139 4.28 -0.46 15.19; F160 1.55 1.39 14.94; H161 3.12 0.58 15.70"}, "notes_on_the_results": {"doubts": ["At the path's start F160–H161 parted already. No saddle was located for that, and one may lie higher."]}, "run_times": ["search for the step's paths with the learned potential PET-MAD and D3(BJ) (161 atoms): 4,822 s on 16 vCPUs (AMD EPYC).", "starts for a second search with the learned potential PET-MAD and D3(BJ) (161 atoms): 538 s on 8 vCPUs (AMD EPYC).", "searches for saddles and their ends with a learned potential, and not DFT (161 atoms): 61 s on one shared H100.", "single points on a second search's paths with the learned potential PET-MAD and D3(BJ) (161 atoms): 454 s on 4 vCPUs (AMD EPYC).", "search for the lowest product with the learned potential PET-MAD and D3(BJ) (161 atoms): 474 s on 16 vCPUs (AMD EPYC).", "first guesses at the step's saddles with the learned potential PET-MAD and D3(BJ) (161 atoms): 505 s on 16 vCPUs (AMD EPYC).", "relaxations with a learned potential, and not DFT (157 atoms): 25 s on one shared H100.", "checks of the proposed structures with the learned potential PET-MAD and D3(BJ) (161 atoms): 75 s on 8 vCPUs (Intel Xeon).", "search for adsorbed complexes with the learned potential PET-MAD and D3(BJ), 2 runs (161 atoms): 676 to 1,200 s each on 16 vCPUs (AMD EPYC).", "single points of a molecule or a capped cluster in HSE06-D3(BJ), ωB97M-V, r²SCAN+rVV10, in a triple-zeta basis, in PySCF, 8 runs (2 to 23 atoms): 10 to 279 s each on 8 vCPUs (AMD EPYC, Intel Xeon).", "CCSD(T) of a molecule or a capped cluster in a triple-zeta basis, with MP2 in a quadruple-zeta one, in PySCF, 6 runs (19 to 23 atoms): 812 to 2,407 s each on 16 vCPUs (AMD EPYC, Intel Xeon).", "CCSD(T) of a molecule or a capped cluster in a triple-zeta basis, with MP2 in a quadruple-zeta one, in PySCF, 2 runs (2 to 4 atoms): 7 to 10 s each on 8 vCPUs (AMD EPYC, Intel Xeon)."]}